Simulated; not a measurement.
{"molecule": "Ti(OEt)", "what": "How ethoxotitanium ionises, takes up an electron and breaks into ions, in the gas", "formula": "C2H5OTi", "ligands": {"OEt": "ethoxo"}, "about": "Each species is calculated as one molecule in vacuum, in its lowest form found. Molecules are chosen to fill series, and some have never been made.", "series": ["The ions of M(OEt), in the gas", "The ions of TiX, in the gas", "The ions of TiClₙ(OEt), in the gas", "The ions of Ti(OEt)ₙ, in the gas", "Ions by the loss of OEt from M(OEt), in the gas", "Ions by the loss of X from TiX, in the gas", "Ions by the loss of OEt from TiClₙ(OEt), in the gas", "Ions by the loss of OEt from Ti(OEt)ₙ, in the gas"], "method": {"program": "PySCF 2.15.1, with density fitting. Our own code converges most of its orbitals, by direct minimisation, moves the atoms, and does some of its sums in a faster order.", "structures": "Relaxed in ωB97X-D3(BJ) and def2-TZVP (def2-SVP on C and H past 12 atoms), with core potentials beyond Kr, and with diffuse s and p functions for an anion. Differences of its forces gave the harmonic vibrations. Hirshfeld's charges and spins rest on spherical, spin-restricted Hartree–Fock atoms in their ground configurations, with fractional fillings.", "search": "A neutral's shapes, conformers and spins were searched with the learned potential OrbMol-v2, and then with DFT. Each ion was relaxed in its likely spins, first in def2-SVP, from the neutral's structure, from forms that the potential proposed and, with up to 8 atoms, from stretched and bent ones. It's the lowest form that any start reached, even if its bonds changed. Other isomers weren't searched for, and may lie lower.", "energies": "Differences of single points on those structures, with all electrons and scalar relativity (X2C), in x2c-TZVPPall with diffuse s, p and d functions (on H, x2c-TZVPall with a diffuse s). Each electronic state is the lowest found in ωB97X-D3(BJ), and the other methods start from it. Open shells are unrestricted, and so is a singlet where that was found to lower it. The main method is ωB97M-V, whose VV10 term is added after convergence, and B2GP-PLYP is a double hybrid. Each species has the spin that is lowest in ωB97M-V, unless all three other functionals put another lower. PBE0, and r²SCAN more so, tend to spread a hole or an extra electron too widely, which makes such ions too stable. An anion counts only if it holds its electron, in ωB97M-V and at its own structure, since the energy of one that doesn't depends on the basis.", "CCSD(T)": "On BHandHLYP's determinant of the same state, in x2c-QZVPPall with diffuse s to f functions (on H, x2c-TZVPPall with diffuse s and p). The empty orbitals are cut to the natural ones with fillings over about 10⁻⁴, and MP2 adds the rest. The valence is correlated, with the outer core of groups 1 to 12 and the filled d shell of groups 13 and 14. It isn't extrapolated to a complete basis.", "shared_terms": "Every method's value includes the same spin–orbit shift, from two-component X2C with Boettger's screening, in a split-valence basis, with 30% exact and 70% non-collinear Slater exchange, whose spin part is scaled where a transition metal's spin would otherwise change. In tests that scaling itself lowered a state by up to 0.14 eV (2% of an ionisation energy), and which states had it isn't recorded. The shift can also miss much of a degenerate level's lowering, which matters most in small radicals of heavy metals. Adiabatic values and thresholds are for 0 K, with the same unscaled zero-point energies. Vertical ones have none. An affinity is positive where the anion lies below the neutral.", "neutrals_whose_search_was_refined_in_PBE0-D3(BJ)_in_dft": ["OEt"]}, "checks_against_measurements": ["On 24 measured vertical ionisation energies of transition metals' compounds (d⁰ and d¹⁰ halides and oxides, metallocenes and two carbonyls), ωB97M-V is off by a mean of 0.22 eV (2.3%), which passes the limit of 5% that was set beforehand, as do its trends. It had no case like this one, so this counts as unchecked.", "On 23 measured adiabatic ionisation energies of transition metals' compounds (small oxides, carbonyls, Cp compounds and three monofluorides), ωB97M-V is off by a mean of 0.22 eV (2.9%), which passes the limit of 5% that was set beforehand, as do its trends. It had no case like this one, so this counts as unchecked.", "On 36 measured adiabatic electron affinities of transition metals' compounds (mostly oxides and carbonyls, with only two halides), ωB97M-V is off by a mean of 0.20 eV (9.8%), which passes the limit of 12% that was set beforehand, as do its trends. It had no case like this one, so this counts as unchecked.", "On 14 measured vertical detachment energies (two thirds of them of metal halides' closed-shell anions), ωB97M-V is off by a mean of 0.13 eV (2.7%), but that is too few to judge. It gave no value for 1 more. Its mean signed error is -2.0%, and its largest is 0.22 eV. Its differences between related molecules are 17% off, and 5 of the 5 that are clearly not zero have the right sign. The other methods' mean errors are PBE0-D3(BJ) 11.1% on 14, r²SCAN-D4 15.0% on 14, B2GP-PLYP-D3(BJ) 5.4% on 14, CCSD(T) 1.2% on 14.", "On 16 measured thresholds of dissociative ionisation (of halomethanes, three hydrides and three carbonyls), ωB97M-V is off by a mean of 0.25 eV (2.1%), which passes the limit of 3% that was set beforehand, as do its trends. It had no case like this one, so this counts as unchecked.", "Vertical affinities and the other thresholds have no check of their own."], "check_of_the_search": "120 of these molecules, of up to 25 atoms, were drawn at random and calculated again from other starts, with twice the search. Of 63 main-group ones, 59 kept their ionisation energies and adiabatic affinity within 0.05 eV (about 0.5% of an ionisation energy), and in 1 a value changed by over 0.2 eV or only one search found the ion. Of 57 with a transition metal, 54 kept their ionisation energies and adiabatic affinity within 0.05 eV (about 0.5% of an ionisation energy), and in none a value changed by over 0.2 eV or only one search found the ion.", "check_in_a_second_code": "Psi4 1.11 repeated ωB97M-V's single points for 56 small molecules drawn at random, from its own first guess and with no search for the electronic state. Of 99 adiabatic ionisation energies and affinities, 88 agree within 0.02 eV (about 0.2% of an ionisation energy, or 1% of an affinity), and 9 differ by over 0.1 eV. In 8 of those Psi4's total energies are the higher, as they would be if it stopped in a higher state. The median difference is 0.3 meV. ", "doubts": ["Some of these results are doubtful; see the notes after them."], "ionisation": {"vertical_ionisation_energy": {"eV": {"ωB97M-V": 6.15, "PBE0-D3(BJ)": 6.23, "r²SCAN-D4": 6.15, "B2GP-PLYP-D3(BJ)": 6.14, "CCSD(T)": 6.15}, "agreement": "They agree on its sign, and span 0.09 eV (1% of ωB97M-V's).", "of_which_eV": {"spin–orbit": 0.0}}, "adiabatic_ionisation_energy": {"eV": {"ωB97M-V": 5.97, "PBE0-D3(BJ)": 6.03, "r²SCAN-D4": 5.95, "B2GP-PLYP-D3(BJ)": 5.89, "CCSD(T)": 5.92}, "agreement": "They agree on its sign, and span 0.14 eV (2% of ωB97M-V's).", "of_which_eV": {"zero-point": 0.02, "spin–orbit": 0.0}}, "the_ion's_relaxation_from_the_neutral's_structure_in_ωB97M-V_eV": -0.2, "the_orbital_that_is_emptied_in_ωB97M-V": {"percent_on": {"Ti 3d": 81, "Ti 4s": 9, "beyond the free atoms' filled and partly filled shells": 7}, "rms_radius_Å": 1.2, "without_that_electron_it_is_a": "triplet"}}, "attachment": {"vertical_electron_affinity": {"eV": {"ωB97M-V": 0.7, "PBE0-D3(BJ)": 0.56, "r²SCAN-D4": 0.52, "B2GP-PLYP-D3(BJ)": 0.63, "CCSD(T)": 0.83}, "agreement": "They agree on its sign, and span 0.31 eV (44% of ωB97M-V's).", "of_which_eV": {"spin–orbit": 0.0}}, "adiabatic_electron_affinity": {"eV": {"ωB97M-V": 0.78, "PBE0-D3(BJ)": 0.61, "r²SCAN-D4": 0.56, "B2GP-PLYP-D3(BJ)": 0.72, "CCSD(T)": 0.9}, "agreement": "They agree on its sign, and span 0.34 eV (44% of ωB97M-V's).", "of_which_eV": {"zero-point": 0.02, "spin–orbit": 0.0}}, "anion's_vertical_detachment_energy": {"eV": {"ωB97M-V": 0.84, "PBE0-D3(BJ)": 0.68, "r²SCAN-D4": 0.62, "B2GP-PLYP-D3(BJ)": 0.77, "CCSD(T)": 0.96}, "agreement": "They agree on its sign, and span 0.34 eV (40% of ωB97M-V's).", "of_which_eV": {"spin–orbit": 0.0}}, "the_ion's_relaxation_from_the_neutral's_structure_in_ωB97M-V_eV": -0.06, "the_extra_electron's_orbital_in_the_relaxed_anion_in_ωB97M-V": {"percent_on": {"Ti 4s": 78, "beyond the free atoms' filled and partly filled shells": 17}, "rms_radius_Å": 2.7, "without_that_electron_it_is_a": "quartet"}}, "breaking": {"a_threshold_is": "The least energy that an electron has to bring, for two parts at rest in their lowest forms. An ion can appear later than that, since no barrier or rate of breaking is calculated, and attachment happens only at the molecule's resonances, which aren't calculated either. A negative threshold means that the step gives out energy. To break a bond into neutrals or an ion pair, an electron usually has to excite the molecule first, which can take several eV more than the energy given. Only the breaks that are listed were calculated, and another, such as one within a ligand or the loss of H2 or HX, may need less.", "breaks": [{"parts": [{"species": "Ti", "name": "titanium atom", "spins": {"Ti": "triplet", "Ti⁺": "quartet", "Ti⁻": "quartet"}, "in_ωB97M-V_eV": {"adiabatic ionisation energy": 6.6, "adiabatic electron affinity": 0.06}}, {"species": "OEt", "name": "ethoxyl radical", "spins": {"OEt": "doublet", "OEt⁺": "singlet", "OEt⁻": "singlet"}, "in_ωB97M-V_eV": {"adiabatic ionisation energy, to OEt⁺ (rearranged)": 6.28, "adiabatic electron affinity": 1.55}, "notes": ["OEt⁺ has 1 stretched or broken C–H bond (1.89 Å) and 1 new O–H contact at a bonding distance (0.98 Å).", "In the search's def2-SVP, the lowest form with the neutral's bonds is a triplet 3.9 eV higher, which may not be a minimum."]}], "thresholds": [{"bond dissociation energy at 0 K": "Ti(OEt) → Ti + OEt", "eV": {"ωB97M-V": 3.77, "PBE0-D3(BJ)": 4.1, "r²SCAN-D4": 4.51, "B2GP-PLYP-D3(BJ)": 3.83, "CCSD(T)": 3.9}, "agreement": "They agree on its sign, and span 0.74 eV (20% of ωB97M-V's).", "of_which_eV": {"zero-point": -0.14, "spin–orbit": 0.0}}, {"dissociative ionisation": "e⁻ + Ti(OEt) → Ti⁺ + OEt + 2 e⁻", "eV": {"ωB97M-V": 10.37, "PBE0-D3(BJ)": 10.51, "r²SCAN-D4": 10.62, "B2GP-PLYP-D3(BJ)": 10.65, "CCSD(T)": 10.98}, "agreement": "They agree on its sign, and span 0.61 eV (6% of ωB97M-V's).", "of_which_eV": {"zero-point": -0.14, "spin–orbit": 0.0}, "dissociation_energy_of_Ti(OEt)⁺_into_these_in_ωB97M-V_eV": 4.39}, {"dissociative ionisation": "e⁻ + Ti(OEt) → Ti + OEt⁺ (rearranged) + 2 e⁻", "eV": {"ωB97M-V": 10.05, "PBE0-D3(BJ)": 10.5, "r²SCAN-D4": 10.95, "B2GP-PLYP-D3(BJ)": 10.12, "CCSD(T)": 10.21}, "agreement": "They agree on its sign, and span 0.90 eV (9% of ωB97M-V's).", "of_which_eV": {"zero-point": -0.02, "spin–orbit": 0.0}, "dissociation_energy_of_Ti(OEt)⁺_into_these_in_ωB97M-V_eV": 4.07}, {"dissociative attachment": "e⁻ + Ti(OEt) → Ti⁻ + OEt", "eV": {"ωB97M-V": 3.71, "PBE0-D3(BJ)": 3.71, "r²SCAN-D4": 3.68, "B2GP-PLYP-D3(BJ)": 3.95, "CCSD(T)": 3.99}, "agreement": "They agree on its sign, and span 0.31 eV (8% of ωB97M-V's).", "of_which_eV": {"zero-point": -0.14, "spin–orbit": 0.0}, "dissociation_energy_of_Ti(OEt)⁻_into_these_in_ωB97M-V_eV": 4.49}, {"dissociative attachment": "e⁻ + Ti(OEt) → Ti + OEt⁻", "eV": {"ωB97M-V": 2.22, "PBE0-D3(BJ)": 2.64, "r²SCAN-D4": 3.01, "B2GP-PLYP-D3(BJ)": 2.23, "CCSD(T)": 2.24}, "agreement": "They agree on its sign, and span 0.79 eV (36% of ωB97M-V's).", "of_which_eV": {"zero-point": -0.13, "spin–orbit": 0.0}, "dissociation_energy_of_Ti(OEt)⁻_into_these_in_ωB97M-V_eV": 3.01}, {"ion pair": "e⁻ + Ti(OEt) → Ti⁺ + OEt⁻ + e⁻", "eV": {"ωB97M-V": 8.82, "PBE0-D3(BJ)": 9.05, "r²SCAN-D4": 9.12, "B2GP-PLYP-D3(BJ)": 9.04, "CCSD(T)": 9.32}, "agreement": "They agree on its sign, and span 0.50 eV (6% of ωB97M-V's).", "of_which_eV": {"zero-point": -0.13, "spin–orbit": 0.0}}]}], "notes": ["In ωB97M-V the lowest dissociative ionisation here is e⁻ + Ti(OEt) → Ti + OEt⁺ (rearranged) + 2 e⁻, at 10.05 eV. Another is lower in r²SCAN-D4.", "Of the thresholds given, the lowest whose ion keeps its own bonds is e⁻ + Ti(OEt) → Ti⁺ + OEt + 2 e⁻, at 10.37 eV.", "In ωB97M-V the lowest dissociative attachment here is e⁻ + Ti(OEt) → Ti + OEt⁻, at 2.22 eV. It's the lowest in the other methods too."]}, "structures": [{"species": "Ti(OEt)", "spin": "quartet", "⟨S²⟩_in_ωB97M-V": 3.75, "spins_relaxed": ["doublet", "quartet"], "electronic_energies_of_other_low_spins_over_this_one_eV": {"doublet": {"ωB97M-V": -0.07, "PBE0-D3(BJ)": 0.19, "r²SCAN-D4": 0.19, "B2GP-PLYP-D3(BJ)": 0.01, "note": "This is a mixture of spins (⟨S²⟩ is 0.92 in ωB97M-V), so the pure doublet's gap may differ much."}}, "starts_relaxed": {"by the learned potential": 50, "by DFT": 2}, "in_ωB97X-D3(BJ)": {"parts": [{"part": "Ti", "count": 1, "Hirshfeld_charge_e": 0.26, "Hirshfeld_spin": 2.95}, {"part": "OEt", "count": 1, "distances_Å": {"Ti–O": 1.822}, "Hirshfeld_charge_e": -0.26, "Hirshfeld_spin": 0.05}], "zero_point_energy_eV": 1.897, "atoms_Å": "Ti 0.000 0.000 0.000; C -3.627 1.456 -0.043; C -2.344 2.145 0.402; O -1.247 1.287 0.325; H -3.826 0.584 0.584; H -4.479 2.139 0.029; H -3.538 1.121 -1.080; H -2.162 3.029 -0.224; H -2.455 2.499 1.436"}}, {"species": "Ti(OEt)⁺", "spin": "triplet", "⟨S²⟩_in_ωB97M-V": 2.01, "spins_relaxed": ["singlet", "triplet", "quintet"], "electronic_energies_of_other_low_spins_over_this_one_eV": {"singlet": {"ωB97M-V": 0.35, "PBE0-D3(BJ)": 0.42, "r²SCAN-D4": 0.46, "B2GP-PLYP-D3(BJ)": 0.46, "note": "This is a mixture of spins (⟨S²⟩ is 0.96 in ωB97M-V), so the pure singlet's gap may differ much. It's probably about twice as large."}}, "starts_relaxed": {"by the learned potential": 32, "by DFT": 5}, "in_ωB97X-D3(BJ)": {"parts": [{"part": "Ti", "count": 1, "Hirshfeld_charge_e": 1.0, "Hirshfeld_spin": 2.0}, {"part": "OEt", "count": 1, "distances_Å": {"Ti–O": 1.716}, "Hirshfeld_charge_e": 0.0, "Hirshfeld_spin": 0.0}], "zero_point_energy_eV": 1.917, "atoms_Å": "Ti 0.000 0.000 0.000; C -1.872 3.416 -0.410; C -1.093 2.862 0.762; O -0.579 1.553 0.445; H -2.725 2.778 -0.651; H -2.252 4.407 -0.151; H -1.236 3.516 -1.291; H -1.717 2.744 1.651; H -0.231 3.483 1.012"}}, {"species": "Ti(OEt)⁻", "spin": "triplet", "⟨S²⟩_in_ωB97M-V": 2.02, "spins_relaxed": ["singlet", "triplet", "quintet"], "electronic_energies_of_other_low_spins_over_this_one_eV": {"singlet": {"ωB97M-V": 0.4, "PBE0-D3(BJ)": 0.38, "r²SCAN-D4": 0.38, "B2GP-PLYP-D3(BJ)": 0.44, "note": "This is a mixture of spins (⟨S²⟩ is 1.02 in ωB97M-V), so the pure singlet's gap may differ much. It's probably about twice as large."}}, "starts_relaxed": {"by the learned potential": 42, "by DFT": 6}, "in_ωB97X-D3(BJ)": {"parts": [{"part": "Ti", "count": 1, "Hirshfeld_charge_e": -0.56, "Hirshfeld_spin": 1.97}, {"part": "OEt", "count": 1, "distances_Å": {"Ti–O": 1.906}, "Hirshfeld_charge_e": -0.44, "Hirshfeld_spin": 0.03}], "zero_point_energy_eV": 1.876, "atoms_Å": "Ti 0.000 0.000 0.000; C -3.618 1.252 0.804; C -2.325 2.026 0.542; O -1.199 1.258 0.784; H -3.633 0.890 1.836; H -4.499 1.884 0.637; H -3.675 0.384 0.142; H -2.343 2.398 -0.497; H -2.314 2.921 1.188"}}], "notes_on_the_results": {"doubts": ["ωB97M-V is 0.61 eV from CCSD(T) for e⁻ + Ti(OEt) → Ti⁺ + OEt + 2 e⁻ (and over 0.35 eV for 1 more threshold), so the main value is unsure.", "The methods disagree on the spin of Ti(OEt): the doublet is lower in ωB97M-V, by up to 0.07 eV. The relaxed Ti(OEt) is taken as the quartet in every method.", "The methods disagree on the spin of Ti: the quintet is lower in r²SCAN-D4, by up to 0.37 eV. The relaxed Ti is taken as the triplet in every method.", "OEt keeps 1 imaginary mode, of up to 64i cm⁻¹, which pushing the atoms that way didn't remove."]}, "run_times": ["search over shapes, conformers and spins, with the learned potential OrbMol-v2 (9 atoms): 26 s on 4 vCPUs (AMD EPYC).", "ωB97X-D3(BJ) relaxations of a neutral species, with its vibrations, and its single points in four functionals and with spin–orbit coupling, and its ions at that structure, its Hartree–Fock orbitals and its dipole in small fields, in PySCF, 3 runs (1 to 9 atoms): 88 to 1,314 s each on 4 vCPUs (AMD EPYC, Intel Xeon).", "CCSD(T) in a quadruple-zeta basis, in PySCF, 6 runs (9 atoms): 489 to 1,183 s each on 8 vCPUs (AMD EPYC).", "search over the ions' shapes, conformers and spins, with the learned potential OrbMol-v2, 2 runs (8 to 9 atoms): 49 to 68 s each on 4 vCPUs (AMD EPYC, Intel Xeon).", "ωB97X-D3(BJ) relaxations of a cation, with its vibrations, and its single points in four functionals and with spin–orbit coupling, in PySCF, 3 runs (1 to 9 atoms): 30 to 684 s each on 4 vCPUs (AMD EPYC).", "ωB97X-D3(BJ) relaxations of an anion, with its vibrations, and its single points in four functionals and with spin–orbit coupling, in PySCF, 3 runs (1 to 9 atoms): 57 to 2,053 s each on 4 vCPUs (AMD EPYC).", "CCSD(T) in a quadruple-zeta basis, in PySCF, 6 runs (1 to 8 atoms): 13 to 244 s each on 4 vCPUs (AMD EPYC)."]}